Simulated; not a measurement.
{"formula": "BaNi3Ag2", "space_group": "P6/mmm", "property": "optical response and colour of a metal", "method": {"name": "r²SCAN", "program": "dft", "known_error": "In our tests on 21 metals, its reflectance near 633 nm missed the measured one by 4 percentage points in the median, but by 19 to 28 in copper, TiN and AuAl₂, and in an earlier test by 38 in VN."}, "notes": ["The spectrum is that of independent particles, without local fields or spin–orbit coupling. The free electrons' damping isn't calculated, but taken as 0.1 eV. The transitions between bands are smeared by 0.1 eV, and their lifetimes, which would smooth peaks and dips, are left out.", "A reflectance is a flat surface's at normal incidence, and the colour is that of its mirror reflection in daylight. They and ε are means over polarisations. The film is free-standing and has that mean ε, and the sunlight is AM1.5G. The sphere is far smaller than the wavelength, and a value for a range is a mean over photon energy.", "r²SCAN puts the filled d bands of Ag too high, so any transitions from them begin too low, in a true metal by some tenths of an eV. These are the figures of the magnetic order that is given, and can change much with that order. The plasma energy and colour can be far off if the moments are false.", "The lowest plasmon is taken as the first energy at which ε₁ rises through zero with an ε₂ under 2, or under 5 if that zero is sharp. The strongest peak of energy loss can lie far higher. Over 8 eV ε₁ often grazes zero, so the plasmon can be many eV wide, and another zero could have counted. Its energy hasn't been tested against measurement."], "caution": "The crystal's structure or ground state is in some doubt; see the notes after the results.", "structure": {"cell": {"a": 5.411, "c": 4.217}, "sites": [["Ba", "1a", 0, 0, 0], ["Ni", "3g", 0.5, 0, 0.5], ["Ag", "2c", "1/3", "2/3", 0]], "relaxed_in": "r²SCAN", "starting_structure": "a guess, made by putting other elements into a known structure and scaling its cell"}, "values": {"unscreened_plasma_energy_of_free_electrons_eV": 3.31, "least_unscreened_plasma_energy_over_polarisations_eV": 2.97, "polarisation_of_plasmon_and_onset": "along c", "lowest_plasmon_eV": 9.22, "interband_onset_eV": null, "reflectance_percent": {"450 nm": 50, "550 nm": 53, "633 nm": 55, "650 nm": 55}, "permittivity_at_633_nm": {"ε1": -2.4, "ε2": 18}, "interband_ε2": {"0.5 eV": 42, "0.75 eV": 27, "1 eV": 34, "1.25 eV": 31, "1.5 eV": 27, "2 eV": 18, "3 eV": 11, "5 eV": 3.8}, "plasmonic_quality_−ε1/ε2_at_633_nm": 0.13, "colour_CIELAB": {"L*": 78, "a*": 2, "b*": 3, "C*": 4}, "sunlight_absorbed_by_an_opaque_piece_percent": 43, "daylight_through_a_10_nm_film_percent": 28, "width_of_hyperbolic_range_eV": 0.0, "absorption_of_a_small_sphere_in_water_um2_per_um3": {"400 to 700 nm": 19, "700 to 1350 nm": 5.0}, "mean_interband_ε2_from_800_to_2500_nm": 31}, "ground_state": {"method": "r²SCAN", "program": "dft", "energy_above_hull_meV_per_atom": 302, "magnetic_order": "ferromagnetic", "kind_of_order_is_decided_in_this_method": false}, "notes_on_the_results": {"notes": ["The free electrons' plasma energy is 3.31 eV (3.0 across c and 3.9 along c). The plasmon is given for light polarised along c, where the crystal conducts best. That polarisation's ε₁ first rises through zero at 0.58 eV, but with an ε₂ of 27 that is too damped to count as a plasmon. The lowest zero that is sharp, or has little loss, is the plasmon at 9.22 eV.", "Up to 8 eV, the mean ε₂ of the transitions between bands has a local peak of 35 at 1.1 eV. For light polarised along c, the ε₂ of the transitions between bands is already over 1 at 0.3 eV, the lowest energy that is looked at, so no onset is given. A clear window, in which it stays under 1 just above the plasmon, is looked for only where the plasmon lies under 5 eV.", "At 633 nm, by axis, ε is 0.17 + 19i across c and −7.5 + 18i along c. Depending on the polarisation, it reflects 52% across c and 61% along c, a contrast of 9 points.", "Between 0.5 and 5 eV, a small sphere of it in water absorbs with its most prominent peak at 4.76 eV, where its cross-section for each volume is 120 μm² per μm³ and ε is −2.9 + 2.5i for the polarisation that absorbs most. The sphere's plasmon needs ε₁ near −3.5 and a small ε₂.", "From 6.98 eV to 8 eV, the highest that is looked at, ε₁ is negative for one polarisation and positive for another, and that is the widest of several such stretches. But to count as hyperbolic it has to be larger in size than ε₂ in both, and no such range is 0.05 eV wide. Within that stretch it comes nearest at 7.99 eV, where ε is −0.56 + 3.1i across c and 0.56 + 3.0i along c.", "The remaining notes are on the crystal's structure and ground state.", "The magnetic order is undecided, since the lowest states are too close to rank with confidence. DFT often gives a metal weak moments that the real one lacks, so this one's may not be real."]}, "run_times": {"this_property": ["r²SCAN single point with independent-particle optics (6 atoms, 972 k-points, 105 bands, k·p interpolation between the k-points, spin-polarised): 2.0 min on 4 vCPUs (AMD EPYC)."]}}